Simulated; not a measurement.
{"formula": "AlN", "space_group": "P6_3mc", "property": "point defect", "of": {"defect": "Ni on Al's site"}, "method": {"name": "r²SCAN supercell at one k-point, searched from several starting structures in PBEsol, corrected for its size, and set against HSE06's band edges, with the energies of the states that are stable or nearly so from a larger supercell of 156 atoms", "program": "VASP 6.6.1, with our DFT code for the band edges and the permittivity, and pydefect 0.10.1 for the correction", "known_error": "Twenty-nine levels of Ti to Cu, nearly all in tetrahedral semiconductors, were 0.2 eV from measured ones on average, but both in gaps of over 3.5 eV were 0.8 too high; formation energies were 0.5 eV off for Schottky and Frenkel pairs, nearly all in halides, and a like calculation of neutral oxygen vacancies was 0.8 eV off; those tests had no larger supercell. This method failed a later check on 3d metals on a host atom's site, though it would have passed without the cases in Ge. It missed 8 of 35 measured levels, and we allowed at most a fifth. With each missed one put at a band edge, it was off by 19% of the gap on average, and a guess of mid-gap by 23%. That leaves out 10 more, which it hadn't been run for. Of the 19 in hosts other than Ge it missed 1, and was off by 10%, against that guess's 24%."}, "notes": ["Charges from +3 to −3 were calculated, in a supercell of 64 atoms whose images lie 9.6 Å apart. There, at one mean-value k-point, away from Γ, VASP relaxed 37 defect structures with PBEsol, and then, with r²SCAN, the best at each charge that the defect held. A relaxation stops, often at its first step in the second functional, once it is predicted to gain under 4 meV more in the first or 8 meV in the second, and that gain is counted. One that runs out of steps may have up to 50 meV left. The size correction (after Kumagai and Oba) uses a static permittivity of 7.7 to 9.1 by axis.", "The remaining notes are on the crystal's structure and ground state.", "The gap in r²SCAN is typically 20 to 30% too narrow, by our tests."], "caution": "Some of these results are doubtful; see the notes after them.", "values": {"host_band_gap_eV": 5.6, "stable_charges": [2, 1, 0, -1, -2], "transition_levels": [{"charges": "+2/+1", "above_valence_band_eV": 0.1, "below_conduction_band_eV": 5.5}, {"charges": "+1/0", "above_valence_band_eV": 0.78, "below_conduction_band_eV": 4.82}, {"charges": "0/-1", "above_valence_band_eV": 2.68, "below_conduction_band_eV": 2.92}, {"charges": "-1/-2", "above_valence_band_eV": 4.82, "below_conduction_band_eV": 0.78}], "formation_energy_with_fermi_level_at_valence_band_top_eV": {"+3": 2.46, "+2": 1.97, "+1": 2.07, "0": 2.85, "-1": 5.53, "-2": 10.34, "-3": 16.4}, "formation_energy_with_fermi_level_in_mid_gap_eV": 2.73, "growth_for_these_energies": {"favours_the_defect": "most", "chemical_potentials_from_elements_at_0_K_eV": {"Ni": 0.0, "Al": -2.23}, "in_equilibrium_with": ["N₂ gas at 1000 K and 1 bar", "elemental Ni"]}, "unpaired_electrons": {"+2": 1, "+1": 2, "0": 3, "-1": 2, "-2": 1}, "capture_of_a_carrier": {"charge_before": 0, "captures": "electron", "zero_phonon_line_eV": 2.92, "relaxation_energy_eV": 0.63, "mean_phonon_energy_meV": 86, "huang_rhys_factor": 7.3, "classical_barrier_to_nonradiative_capture_eV": 2.1, "emission_peak_if_radiative_eV": 2.29, "emission_width_at_300_K_eV": 0.57}}, "structure": {"cell": {"a": 3.107, "c": 4.979}, "sites": [["Al", "2b", "1/3", "2/3", 0], ["N", "2b", "1/3", "2/3", 0.3816]], "relaxed_in": "r²SCAN", "starting_structure": "a measured one from the Crystallography Open Database"}, "ground_state": {"method": "r²SCAN", "program": "our DFT code", "energy_above_hull_meV_per_atom": 0, "magnetic_order": "none"}, "notes_on_the_results": {"notes": ["Aligned by the mean electrostatic potential, HSE06's valence-band top lies 0.67 eV below r²SCAN's, and its conduction-band bottom 0.02 eV above r²SCAN's, whose gap is 4.91 eV with the supercell's settings. Unless it is said below, a deep level stays put while those edges move, so its depth changes by that edge's shift.", "With r²SCAN, VASP also relaxed the states that are stable or nearly so in a larger supercell, of 156 atoms whose images lie 12.3 Å apart, and corrected them likewise. That changed their energies by +0.04 eV at +2, +0.01 eV at +1, +0.01 eV at 0, 0.00 eV at −1 and −0.03 eV at −2. The results include those changes, while the structures, the relaxation that follows a capture and any other state's energy are the first cell's. Counting from the valence-band top, the first cell alone gave (+2/+1) at 0.13 eV; (+1/0) at 0.78 eV; (0/−1) at 2.69 eV; (−1/−2) at 4.84 eV.", "At a charge of −1, with two unpaired electrons and 85% of the atoms' spin on one Ni, it has 4 N at 2.00 to 2.03 Å, where Al had 4 N at 1.89 Å. At a charge of −2, with one unpaired electron and 92% of the atoms' spin on one Ni, it has 4 N at 2.00 to 2.32 Å, where Al had 4 N at 1.89 Å, and lies 0.3 Å off the site. At a charge of 0, with three unpaired electrons and 69% of the atoms' spin on one Ni, it has 4 N at 1.93 Å, where Al had 4 N at 1.89 Å. At a charge of +1, with two unpaired electrons and 66% of the atoms' spin on one Ni, it has 4 N at 1.90 Å, where Al had 4 N at 1.89 Å. At a charge of +2, with one unpaired electron and 66% of the atoms' spin on one Ni, it has 4 N at 1.85 Å, where Al had 4 N at 1.89 Å.", "At a charge of 0 the defect can capture an electron from the conduction-band bottom, which frees 2.92 eV. The atoms then move, by 0.9 amu^½ Å in mass-weighted distance, and give 0.63 eV to phonons, so the emission peaks at 2.29 eV. Of that relaxation, 0.25 eV is the correction for the cell's size, mostly for the ions' polarisation beyond it. The motion and its forces are only those within the cell. By the forces that set off that motion, the phonons' mean energy is 86 meV, and so the Huang–Rhys factor is 7.3. That makes the band 0.55 eV wide at half its height in the cold, and 0.57 eV at 300 K. The two states' parabolas cross 2.1 eV up, which is the classical barrier to capture without light. Any error in HSE06's gap passes into these energies. Stiff modes rule the phonons' mean energy, so the Huang–Rhys factor is a lower bound. This isn't the light of a transition within Ni's own d or f shells, which wasn't calculated. In our tests in GaN, this method's emission peaks were 0.15 to 0.9 eV too low.", "Where Ni has a partly filled d or f shell, its levels are less sure, since r²SCAN misplaces such a shell. That near the valence-band top, and at so high a charge, (+2/+1) may not lie in the gap at all, given the error of the correction for the cell's size.", "N₂ is taken as no richer than at 1000 K and 1 bar, and all else is at 0 K. With the Fermi level less than 0.43 eV below the conduction-band bottom its energy is below zero, so it would form until it had pushed the Fermi level back.", "At a charge of +3, where it isn't stable, the last carriers may be the band's own, which only so small a cell holds near the defect. The size correction reaches 2.5 eV in the first supercell, so the energy at a charge of +3 and −3 is less sure. The level (+2/+1) lies inside r²SCAN's own valence band, and would leave the gap if it moved with that edge to HSE06's. Only the nearest neighbours are listed, so longer bonds may be left out. HSE06 often makes so wide a gap too narrow, by a few tenths of an eV or, in the widest, by over 2 eV, so levels may lie further from one edge or both than is given, and one just inside the true gap may be missed. The edges' error also passes into the formation energies of charged states, and of those with a shallow or localised carrier.", "The functionals r²SCAN, HSE06 and DD-RSH-CAM agree that this defect can turn positive (a donor level) or negative (an acceptor level), but not on its charges: in r²SCAN it is stable at a charge of +2, +1, 0, −1 and −2; in HSE06 at +1, 0, −1 and −2; in DD-RSH-CAM at +1, 0 and −1. A level counts here however deep it is, and needn't dope the crystal. Of the levels that can be compared, (0/−1) differs most: r²SCAN, HSE06 and DD-RSH-CAM put it 48%, 39% and 34% of the way up their gaps, and differ by 14% of the gap. These results aren't independent: each hybrid starts from r²SCAN's structures and spins and tries no other charge, and r²SCAN takes HSE06's band edges.", "Across a series of dopants on Al's site in this crystal, r²SCAN, HSE06 and DD-RSH-CAM mostly agree on the trend of the levels that all three give as values. Among 11 dopants, 52 pairs of those levels have the same charges and lie at least 5% of the gap apart in some functional, and all three put 49 of these pairs in the same order. That leaves out any level that one of them doesn't settle, on which they may agree less. On whether a dopant can turn positive, negative, both or neither anywhere in the gap, they agree for 10 of the 13 whose stable charges all three give.", "The remaining notes are on the crystal's structure and ground state.", "Only estimates put some other structures of this formula higher, so one may still be lower. They rest partly on a stored DFT result in our DFT code's r²SCAN, and partly on structures that a learned potential relaxed, and DFT didn't."]}, "run_times": {"this_property": ["Our DFT code, r²SCAN single point (4 atoms, 320 k-points): 4 s on 4 vCPUs (AMD EPYC).", "Our DFT code, HSE06 single point (4 atoms, 144 k-points): 3 s on 16 vCPUs (AMD EPYC).", "Our DFT code, r²SCAN single point with band energies (4 atoms, 600 k-points, bands at 4 k-points): 4 s on 4 vCPUs (AMD EPYC).", "Our DFT code, r²SCAN DFPT Γ-point phonons, permittivity and Born charges with their ground state (4 atoms, 320 k-points, further k-points of its own for the field's response): 8 s on 4 vCPUs (Intel Xeon).", "pydefect, finite-size charge corrections, 46 runs: 1 to 4 s each on 4 vCPUs, summing to 1.7 min.", "Its runs, timed or not, include those on the perfect crystal, and any on an element, but not those behind its hull of competing phases."]}}